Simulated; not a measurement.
{"formula": "TlFeIrO6", "space_group": "P312", "property": "Bader charges", "method": {"name": "r²SCAN+U (U = 2.5 eV on Fe), with Bader's analysis of the density", "program": "our DFT code", "known_error": "In our tests on over 100 crystals, our DFT code's and VASP's mean charges of an element differed by 0.01 e in the median, and by about 0.3 e at most, in perchlorates, where our DFT code's match a calculation with all the electrons."}, "notes": ["A Bader charge is not an oxidation state: in a salt it's usually smaller, and in an alloy it also counts how the atoms share the space.", "Our own script averages the atoms' charges, and gives any maximum of the density on a bond between two like atoms of a non-metal or metalloid to those atoms.", "The values leave out spin–orbit coupling.", "The remaining notes are on the crystal's structure and ground state.", "The ground state's band edges weren't searched for again with spin–orbit coupling, so its gap with that may be too wide. The ground state's two gaps alone don't show whether spin–orbit coupling has inverted the bands.", "The magnetic orders were compared without spin–orbit coupling, which is strong on Ir, and can change which is lowest.", "r²SCAN+U can choose the wrong magnetic order, or give one to a crystal that really has none."], "caution": "The crystal's structure or ground state is in some doubt; see the notes after the results.", "structure": {"cell": {"a": 5.178, "c": 4.669}, "sites": [["Tl", "1a", 0, 0, 0], ["Fe", "1d", "1/3", "2/3", 0.5], ["Ir", "1f", "2/3", "1/3", 0.5], ["O", "6l", 0.3701, 0.0095, 0.7258]], "relaxed_in": "r²SCAN+U (U = 2.5 eV on Fe)", "starting_structure": "a calculated one from the Alexandria database"}, "values": {"mean_charges_e": {"Tl": 1.71, "Fe": 1.95, "Ir": 2.27, "O": -0.99}, "mean_basin_volumes_Å3": {"Tl": 16.0, "Fe": 7.4, "Ir": 10.7, "O": 12.4}}, "ground_state": {"method": "r²SCAN+U", "program": "our DFT code", "energy_above_hull_meV_per_atom": 64, "magnetic_order": "antiferromagnetic"}, "notes_on_the_results": {"notes": ["The remaining notes are on the crystal's structure and ground state.", "In its magnetic order, a distortion shifts atoms by up to 0.02 Å, which is averaged out in the structure that is given.", "The crystal has moments on Ir, which has no U, and in our tests on such compounds so narrow a gap in r²SCAN+U was typically a seventh of HSE06's."]}, "run_times": {"this_property": ["Our DFT code, r²SCAN+U single point with Bader charges (36 atoms, 384 k-points, spin-polarised): 11 min on 16 vCPUs (Intel Xeon)."]}}